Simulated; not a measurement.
{"material": "Be₄B on GaN(10-10)", "family": "contacts to nitride semiconductors", "design": {"semiconductor": "GaN", "face": "(10-10)", "contact": "Be4B"}, "name": "Be₄B on GaN(10-10)", "semiconductor": "GaN", "semiconductor_face": "(10-10)", "contact": "Be4B", "contact_structure": "relaxed from COD 1511458", "contact_space_group": "P4/nmm", "spin": "none, so any magnetic order is left out", "terminating_element": null, "segregated_element": null, "method": "Periodic cells of alternating semiconductor and contact, each with two interfaces and its own orientation of the contact, which takes the strain. The learned potential PET-MAD chose each cell's endings and arrangement. Our DFT code then relaxed all but the semiconductor's middle in r²SCAN (PAW, 480 eV). A barrier joins r²SCAN's Fermi level to the bulk's HSE06 band edges through the electrostatic potential in that middle, with spin–orbit coupling in the valence edge. It and the interface energy are means of the cell's two interfaces. The interface energy is against the bulk semiconductor and the strained contact, whose strain energy is the learned potential's, at the chemical potentials given, which are in the middle of any range that is left free, and against the pure element for any added atoms. That with no reservoir has each cell at the potentials that favour it least, of those that the two crystals allow. A relaxation has settled once its forces are under 0.12 eV/Å and the next step promises under 0.03 eV, or once they are under 0.35 eV/Å and two steps have gained under 0.03 eV.", "check_against_measurements": {"summary": "This method failed its comparison with measurements on such contacts. Against published electron barriers of 13 contacts on GaN and AlN, it was 1.16 eV off (root mean square), though studies of n-type and p-type layers differ by more than that among themselves. Within one study, the difference between two contacts was 1.00 eV off, which is worse than the 0.42 eV of predicting none. AlGaN₂, BN, most compounds and interface energies are unchecked. That comparison came before the search was made to favour stoichiometric faces, and a rerun of most of its cases was still worse than predicting none. The calculated gaps of GaN and AlN are 3.15 and 5.61 eV, against a measured 3.43 (Liu et al., MRS Proceedings) and 6.02 (Physical Review B 82, 075208, 2010). So these values are this method's, and aren't known to be a real contact's.", "properties": {}}, "notes": ["with one cell, the barrier is that of the arrangement found, and another search could give a different one", "every interface is clean and at 0 K; the search lets the outer 3 to 4 Å of each crystal mix, which for a reactive metal can take up most or all of the contact, as that may be only 11 Å thick", "the search is short and can miss the lowest arrangement, and the barriers have no image lowering or band bending", "the k-mesh is shifted to leave out the zone's centre, so states at a band's very edge aren't sampled; a negative barrier means that the Fermi level lies in the band, and its size is rough", "VASP supplied the band edges' small steps from the k-mesh to the true extrema, and the spin–orbit shift", "in choosing the cells, any more or less N than a stoichiometric face has was priced at whichever end of the semiconductor's range of chemical potentials favours it least"], "electron_barrier_eV": 0.54, "hole_barrier_eV": 2.61, "hse06_band_gap_eV": 3.15, "interface_energy_J_per_m2": 0.57, "interface_energy_with_no_reservoir_J_per_m2": 0.74, "values_are": "means over the cells", "cells_without_a_result": 0, "barrier_standard_error_eV": 0.27, "barrier_standard_error_is": "from the 0.27 eV by which such a contact's cells usually scatter", "chemical_potentials_against_the_elements_eV": {"Ga": -0.65, "N": -0.65, "Be": -0.01, "B": -0.04}, "cells": [{"contact_face": "(001)", "contact_strains_percent": [3.4, -4.8], "area_angstrom2": 66.2, "formula": "B24Be84Ga71N73", "electron_barrier_eV": 0.54, "hole_barrier_eV": 2.61, "interface_energy_J_per_m2": 0.57, "rough_electron_barriers_at_the_semiconductors_upper_and_lower_faces_from_the_field_in_its_middle_eV": [0.64, 0.44], "k_mesh": [4, 4, 1], "largest_force_eV_per_angstrom": 0.05, "relaxation_settled": true, "thickest_mixed_layer_angstrom": 1.1, "contact_atoms": 108, "contact_atoms_over_3.6_angstrom_from_the_semiconductors": 55, "structure_from_the_learned_potential": {"lattice_angstrom": [[6.377, 0.0, 0.0], [0.0, 10.388, 0.0], [1.662, -0.985, 37.752]], "species": ["Be", "Be", "Be", "Be", "Be", "Be", "Be", "Be", "Be", "Be", "Be", "Be", "B", "B", "B", "B", "B", "B", "Be", "Be", "Be", "Be", "Be", "Be", "Be", "Be", "Be", "N", "Be", "Be", "Be", "N", "N", "Ga", "N", "N", "Ga", "Ga", "Be", "Ga", "Ga", "N", "N", "Ga", "Ga", "N", "N", "N", "N", "Ga", "Ga", "N", "N", "Ga", "Ga", "Ga", "Ga", "N", "N", "Ga", "Ga", "N", "N", "N", "N", "N", "N", "Ga", "Ga", "Ga", "Ga", "Ga", "N", "Ga", "N", "Ga", "N", "Ga", "N", "Ga", "N", "Ga", "N", "Ga", "N", "Ga", "N", "Ga", "N", "Ga", "N", "Ga", "N", "Ga", "N", "Ga", "N", "Ga", "N", "Ga", "N", "Ga", "N", "Ga", "N", "Ga", "N", "Ga", "N", "Ga", "N", "Ga", "N", "Ga", "N", "Ga", "N", "Ga", "N", "Ga", "N", "Ga", "N", "Ga", "N", "Ga", "N", "Ga", "N", "Ga", "N", "Ga", "N", "Ga", "N", "Ga", "Ga", "Ga", "N", "Ga", "N", "N", "N", "N", "N", "Ga", "Ga", "Ga", "Ga", "N", "N", "Ga", "Ga", "N", "N", "N", "N", "Ga", "Ga", "N", "N", "Ga", "Ga", "Ga", "Ga", "N", "N", "Ga", "Ga", "N", "N", "N", "N", "Ga", "Ga", "Be", "Be", "Be", "Be", "Be", "Be", "Be", "Be", "Be", "Be", "Be", "B", "B", "B", "B", "B", "B", "Be", "Be", "Be", "Be", "Be", "Be", "Be", "Be", "Be", "Be", "Be", "Be", "B", "B", "B", "B", "B", "B", "Be", "Be", "Be", "Be", "Be", "Be", "Be", "Be", "Be", "Be", "Be", "Be", "Be", "Be", "Be", "Be", "Be", "Be", "Be", "Be", "Be", "Be", "Be", "Be", "Be", "Be", "Be", "Be", "Be", "Be", "Be", "Be", "Be", "Be", "Be", "Be", "B", "B", "B", "B", "B", "B"], "cartesian_positions_angstrom": [[1.54, 6.639, -15.515], [4.724, 6.629, -15.508], [3.137, 8.375, -15.504], [6.328, 8.367, -15.501], [4.733, 10.063, -15.413], [1.546, 10.071, -15.41], [3.126, 1.41, -15.355], [6.298, 4.941, -15.328], [4.752, 3.026, -15.307], [3.074, 4.889, -15.29], [1.466, 3.107, -15.251], [6.318, 1.343, -15.236], [6.33, 6.69, -14.433], [3.138, 6.696, -14.4], [3.141, 10.017, -14.308], [6.342, 9.991, -14.288], [3.125, 3.104, -14.258], [6.249, 3.247, -13.878], [4.617, 4.309, -13.696], [1.498, 6.588, -13.448], [4.791, 6.67, -13.432], [3.136, 8.298, -13.37], [6.348, 8.293, -13.368], [4.723, 10.056, -13.315], [1.585, 10.057, -13.291], [1.738, 3.849, -13.187], [6.358, 5.214, -12.878], [2.994, 2.744, -12.715], [3.132, 0.996, -12.708], [3.138, 5.701, -12.68], [6.359, 0.757, -12.626], [1.575, 5.332, -12.233], [4.721, 5.4, -12.233], [4.881, 2.69, -12.015], [4.784, 0.681, -11.948], [1.526, 0.684, -11.896], [4.73, 8.152, -11.737], [1.583, 8.151, -11.734], [1.835, 2.308, -11.58], [1.586, 5.071, -10.254], [4.778, 5.137, -10.222], [1.605, 3.124, -10.177], [4.822, 3.201, -10.15], [4.775, 0.077, -10.06], [1.574, 0.048, -10.024], [4.773, 8.492, -9.92], [1.583, 8.481, -9.912], [0.006, 5.803, -9.326], [3.172, 5.801, -9.324], [0.024, 2.588, -9.188], [3.21, 2.598, -9.189], [3.184, 0.652, -9.163], [6.36, 0.647, -9.147], [6.368, 7.753, -9.107], [3.178, 7.753, -9.104], [0.001, 5.182, -7.398], [3.185, 5.184, -7.397], [0.006, 3.237, -7.375], [3.198, 3.238, -7.378], [3.189, 10.376, -7.315], [6.37, 10.373, -7.309], [6.372, 8.412, -7.306], [3.185, 8.415, -7.306], [4.781, 5.823, -6.484], [1.593, 5.824, -6.481], [1.593, 0.639, -6.432], [4.779, 0.641, -6.425], [1.6, 2.597, -6.438], [4.79, 2.598, -6.435], [1.591, 7.778, -6.397], [4.78, 7.776, -6.397], [4.782, 0.002, -4.579], [4.782, 8.434, -4.587], [4.783, 5.193, -4.604], [4.783, 3.24, -4.61], [1.595, 0.003, -4.582], [1.593, 8.434, -4.588], [1.594, 5.192, -4.603], [1.595, 3.239, -4.611], [3.188, 7.792, -3.682], [3.188, 5.836, -3.682], [3.188, 2.599, -3.682], [3.188, 0.642, -3.682], [6.377, 7.792, -3.682], [6.377, 5.836, -3.682], [6.377, 2.599, -3.682], [6.377, 0.642, -3.682], [6.377, 0.002, -1.841], [6.377, 8.433, -1.841], [6.377, 5.196, -1.841], [6.377, 3.239, -1.841], [3.188, 0.002, -1.841], [3.188, 8.433, -1.841], [3.188, 5.196, -1.841], [3.188, 3.239, -1.841], [4.783, 7.792, -0.92], [4.783, 5.836, -0.92], [4.783, 2.599, -0.92], [4.783, 0.642, -0.92], [1.594, 7.792, -0.92], [1.594, 5.836, -0.92], [1.594, 2.599, -0.92], [1.594, 0.642, -0.92], [1.594, 0.002, 0.92], [1.594, 8.433, 0.92], [1.594, 5.196, 0.92], [1.594, 3.239, 0.92], [4.783, 0.002, 0.92], [4.783, 8.433, 0.92], [4.783, 5.196, 0.92], [4.783, 3.239, 0.92], [6.377, 7.792, 1.841], [6.377, 5.836, 1.841], [6.377, 2.599, 1.841], [6.377, 0.642, 1.841], [3.188, 7.792, 1.841], [3.188, 5.836, 1.841], [3.188, 2.599, 1.841], [3.188, 0.642, 1.841], [3.188, 0.002, 3.682], [3.188, 8.433, 3.682], [3.188, 5.196, 3.682], [3.188, 3.239, 3.682], [6.377, 0.002, 3.682], [6.377, 8.433, 3.682], [6.377, 5.196, 3.682], [6.377, 3.239, 3.682], [1.595, 7.8, 4.585], [1.594, 5.842, 4.577], [1.595, 2.594, 4.596], [1.594, 0.641, 4.624], [4.783, 7.801, 4.589], [4.782, 5.844, 4.577], [4.783, 2.591, 4.592], [4.782, 0.637, 4.629], [1.595, 5.187, 6.383], [4.783, 5.19, 6.383], [1.595, 10.395, 6.463], [1.595, 8.442, 6.434], [4.783, 10.392, 6.472], [4.783, 8.439, 6.443], [4.783, 3.233, 6.448], [1.595, 3.231, 6.46], [3.187, 5.838, 7.279], [6.378, 5.838, 7.278], [3.184, 7.799, 7.331], [0.006, 7.799, 7.33], [3.196, 2.588, 7.362], [6.372, 2.588, 7.362], [0.004, 0.64, 7.429], [3.185, 0.64, 7.429], [6.379, 5.175, 9.066], [3.189, 5.175, 9.068], [3.175, 8.452, 9.187], [0.016, 8.452, 9.186], [6.359, 3.221, 9.241], [3.208, 3.221, 9.241], [0.02, 10.391, 9.273], [3.171, 10.391, 9.273], [4.784, 5.909, 9.871], [1.595, 5.88, 9.905], [4.784, 7.873, 10.049], [1.596, 2.554, 10.113], [1.596, 7.848, 10.113], [4.784, 2.524, 10.172], [4.784, 0.572, 10.24], [1.596, 0.616, 10.296], [1.585, 5.263, 11.662], [4.79, 5.506, 11.67], [1.597, 3.097, 11.96], [4.786, 8.417, 11.954], [1.597, 8.472, 11.982], [4.786, 2.807, 12.125], [4.784, 10.386, 12.119], [1.596, 0.178, 12.279], [0.069, 2.754, 12.659], [3.124, 2.747, 12.661], [3.165, 8.524, 12.675], [0.028, 8.527, 12.678], [1.597, 7.223, 13.19], [4.785, 7.328, 13.267], [3.189, 5.623, 13.292], [0.001, 5.623, 13.296], [4.784, 4.012, 13.314], [1.599, 3.925, 13.412], [4.789, 1.699, 13.542], [3.247, 0.478, 13.749], [6.325, 0.472, 13.755], [0.004, 7.269, 14.238], [3.19, 7.269, 14.238], [6.376, 3.987, 14.304], [3.196, 3.988, 14.306], [1.597, 0.416, 14.979], [-0.004, 9.045, 15.107], [3.197, 9.043, 15.107], [3.153, 2.19, 15.122], [0.042, 2.189, 15.124], [4.785, 0.335, 15.14], [1.597, 7.348, 15.309], [4.785, 7.324, 15.341], [3.191, 5.632, 15.406], [6.38, 5.632, 15.408], [4.784, 3.892, 15.377], [1.596, 3.919, 15.418], [1.597, 5.605, 16.623], [1.596, 2.126, 16.403], [1.598, 9.108, 16.384], [4.785, 5.611, 16.62], [4.786, 2.124, 16.429], [4.786, 9.103, 16.414], [1.597, 7.377, 17.441], [1.594, 3.841, 17.49], [1.596, 0.43, 17.29], [4.787, 7.376, 17.465], [4.786, 3.84, 17.465], [4.788, 0.434, 17.326], [0.0, 5.598, 17.51], [0.006, 2.151, 17.352], [0.01, 9.085, 17.331], [3.191, 5.599, 17.508], [3.187, 2.149, 17.347], [3.186, 9.083, 17.326], [1.596, 5.614, 18.687], [1.599, 2.097, 18.687], [1.601, 9.141, 18.64], [4.783, 5.596, 18.692], [4.782, 2.106, 18.685], [4.784, 9.146, 18.642], [0.014, 7.397, 18.923], [-0.012, 3.816, 18.967], [0.013, 0.444, 18.919], [3.188, 7.395, 18.922], [3.196, 3.807, 18.969], [3.181, 0.442, 18.913], [0.003, 5.609, 20.128], [0.003, 2.123, 20.265], [0.007, 9.116, 20.182], [3.185, 5.603, 20.128], [3.186, 2.117, 20.28], [3.189, 9.117, 20.186], [1.603, 7.342, 20.138], [1.59, 3.886, 20.216], [1.601, 0.421, 20.254], [4.792, 7.35, 20.125], [4.775, 3.885, 20.255], [4.781, 0.411, 20.239], [0.01, 7.365, 21.028], [0.003, 3.867, 21.127], [0.013, 0.41, 21.178], [3.202, 7.363, 21.026], [3.169, 3.854, 21.153], [3.184, 0.418, 21.196]]}, "structure_relaxed_in_r2scan": {"lattice_angstrom": [[6.377, 0.0, 0.0], [0.0, 10.388, 0.0], [1.681, -1.017, 37.795]], "species": ["Be", "Be", "Be", "Be", "Be", "Be", "Be", "Be", "Be", "Be", "Be", "Be", "B", "B", "B", "B", "B", "B", "Be", "Be", "Be", "Be", "Be", "Be", "Be", "Be", "Be", "N", "Be", "Be", "Be", "N", "N", "Ga", "N", "N", "Ga", "Ga", "Be", "Ga", "Ga", "N", "N", "Ga", "Ga", "N", "N", "N", "N", "Ga", "Ga", "N", "N", "Ga", "Ga", "Ga", "Ga", "N", "N", "Ga", "Ga", "N", "N", "N", "N", "N", "N", "Ga", "Ga", "Ga", "Ga", "Ga", "N", "Ga", "N", "Ga", "N", "Ga", "N", "Ga", "N", "Ga", "N", "Ga", "N", "Ga", "N", "Ga", "N", "Ga", "N", "Ga", "N", "Ga", "N", "Ga", "N", "Ga", "N", "Ga", "N", "Ga", "N", "Ga", "N", "Ga", "N", "Ga", "N", "Ga", "N", "Ga", "N", "Ga", "N", "Ga", "N", "Ga", "N", "Ga", "N", "Ga", "N", "Ga", "N", "Ga", "N", "Ga", "N", "Ga", "N", "Ga", "N", "Ga", "N", "Ga", "Ga", "Ga", "N", "Ga", "N", "N", "N", "N", "N", "Ga", "Ga", "Ga", "Ga", "N", "N", "Ga", "Ga", "N", "N", "N", "N", "Ga", "Ga", "N", "N", "Ga", "Ga", "Ga", "Ga", "N", "N", "Ga", "Ga", "N", "N", "N", "N", "Ga", "Ga", "Be", "Be", "Be", "Be", "Be", "Be", "Be", "Be", "Be", "Be", "Be", "B", "B", "B", "B", "B", "B", "Be", "Be", "Be", "Be", "Be", "Be", "Be", "Be", "Be", "Be", "Be", "Be", "B", "B", "B", "B", "B", "B", "Be", "Be", "Be", "Be", "Be", "Be", "Be", "Be", "Be", "Be", "Be", "Be", "Be", "Be", "Be", "Be", "Be", "Be", "Be", "Be", "Be", "Be", "Be", "Be", "Be", "Be", "Be", "Be", "Be", "Be", "Be", "Be", "Be", "Be", "Be", "Be", "B", "B", "B", "B", "B", "B"], "cartesian_positions_angstrom": [[1.524, 6.697, -15.517], [4.691, 6.701, -15.518], [3.12, 8.411, -15.488], [6.315, 8.406, -15.492], [4.727, 10.091, -15.41], [1.54, 10.092, -15.407], [3.101, 1.43, -15.348], [6.26, 5.026, -15.334], [4.713, 3.155, -15.26], [3.082, 4.948, -15.227], [1.413, 3.155, -15.236], [6.28, 1.39, -15.172], [6.298, 6.72, -14.444], [3.108, 6.739, -14.405], [3.148, 10.067, -14.304], [6.346, 10.024, -14.282], [3.046, 3.12, -14.287], [6.204, 3.227, -13.794], [4.378, 4.091, -13.364], [1.452, 6.599, -13.472], [4.763, 6.637, -13.468], [3.133, 8.333, -13.365], [6.329, 8.316, -13.369], [4.735, 10.088, -13.317], [1.604, 10.098, -13.296], [1.687, 3.899, -13.193], [6.293, 5.238, -12.954], [3.059, 2.837, -12.732], [3.153, 1.024, -12.712], [3.097, 5.824, -12.684], [6.395, 0.793, -12.677], [1.538, 5.389, -12.238], [4.663, 5.432, -12.228], [5.035, 2.603, -11.931], [4.8, 0.665, -11.922], [1.566, 0.742, -11.905], [4.742, 8.185, -11.762], [1.551, 8.17, -11.761], [1.832, 2.375, -11.618], [1.579, 5.098, -10.28], [4.776, 5.164, -10.252], [1.63, 3.15, -10.164], [4.852, 3.22, -10.113], [4.788, 0.065, -10.058], [1.591, 0.068, -10.064], [4.772, 8.489, -9.917], [1.582, 8.498, -9.92], [0.003, 5.815, -9.309], [3.169, 5.811, -9.313], [0.056, 2.6, -9.175], [3.228, 2.608, -9.199], [3.196, 0.664, -9.159], [6.379, 0.659, -9.145], [6.371, 7.769, -9.122], [3.173, 7.769, -9.124], [0.002, 5.193, -7.414], [3.187, 5.193, -7.417], [0.02, 3.246, -7.353], [3.206, 3.245, -7.368], [3.193, 10.38, -7.333], [6.38, 10.376, -7.325], [6.375, 8.418, -7.297], [3.186, 8.42, -7.3], [4.782, 5.827, -6.479], [1.596, 5.828, -6.476], [1.6, 0.643, -6.426], [4.786, 0.644, -6.426], [1.611, 2.601, -6.438], [4.796, 2.602, -6.441], [1.594, 7.782, -6.405], [4.78, 7.782, -6.407], [4.782, 0.002, -4.59], [4.782, 8.433, -4.583], [4.782, 5.194, -4.614], [4.784, 3.24, -4.604], [1.595, 0.002, -4.59], [1.594, 8.433, -4.582], [1.594, 5.194, -4.613], [1.598, 3.24, -4.603], [3.188, 7.792, -3.682], [3.188, 5.836, -3.682], [3.188, 2.599, -3.682], [3.188, 0.642, -3.682], [6.377, 7.792, -3.682], [6.377, 5.836, -3.682], [6.377, 2.599, -3.682], [6.377, 0.642, -3.682], [6.377, 0.002, -1.841], [6.377, 8.433, -1.841], [6.377, 5.196, -1.841], [6.377, 3.239, -1.841], [3.188, 0.002, -1.841], [3.188, 8.433, -1.841], [3.188, 5.196, -1.841], [3.188, 3.239, -1.841], [4.783, 7.792, -0.92], [4.783, 5.836, -0.92], [4.783, 2.599, -0.92], [4.783, 0.642, -0.92], [1.594, 7.792, -0.92], [1.594, 5.836, -0.92], [1.594, 2.599, -0.92], [1.594, 0.642, -0.92], [1.594, 0.002, 0.92], [1.594, 8.433, 0.92], [1.594, 5.196, 0.92], [1.594, 3.239, 0.92], [4.783, 0.002, 0.92], [4.783, 8.433, 0.92], [4.783, 5.196, 0.92], [4.783, 3.239, 0.92], [6.377, 7.792, 1.841], [6.377, 5.836, 1.841], [6.377, 2.599, 1.841], [6.377, 0.642, 1.841], [3.188, 7.792, 1.841], [3.188, 5.836, 1.841], [3.188, 2.599, 1.841], [3.188, 0.642, 1.841], [3.188, 0.002, 3.682], [3.188, 8.433, 3.682], [3.188, 5.196, 3.682], [3.188, 3.239, 3.682], [6.377, 0.002, 3.682], [6.377, 8.433, 3.682], [6.377, 5.196, 3.682], [6.377, 3.239, 3.682], [1.594, 7.798, 4.596], [1.594, 5.842, 4.566], [1.594, 2.592, 4.605], [1.594, 0.639, 4.618], [4.783, 7.8, 4.599], [4.783, 5.844, 4.567], [4.783, 2.59, 4.601], [4.783, 0.636, 4.623], [1.594, 5.19, 6.385], [4.782, 5.192, 6.385], [1.594, 10.395, 6.472], [1.594, 8.442, 6.431], [4.782, 10.392, 6.482], [4.782, 8.439, 6.44], [4.783, 3.233, 6.442], [1.594, 3.231, 6.452], [3.187, 5.84, 7.26], [6.378, 5.84, 7.259], [3.183, 7.798, 7.346], [0.005, 7.798, 7.346], [3.194, 2.59, 7.374], [6.371, 2.59, 7.374], [0.004, 0.641, 7.422], [3.184, 0.641, 7.422], [6.379, 5.185, 9.07], [3.186, 5.185, 9.07], [3.175, 8.459, 9.18], [0.013, 8.459, 9.18], [6.359, 3.229, 9.228], [3.206, 3.229, 9.228], [0.018, 10.398, 9.292], [3.17, 10.398, 9.292], [4.783, 5.91, 9.853], [1.594, 5.895, 9.879], [4.782, 7.866, 10.057], [1.594, 2.568, 10.129], [1.594, 7.859, 10.126], [4.783, 2.53, 10.181], [4.782, 0.582, 10.232], [1.594, 0.629, 10.288], [1.593, 5.312, 11.66], [4.784, 5.489, 11.663], [1.594, 3.083, 11.964], [4.782, 8.403, 11.942], [1.594, 8.479, 11.983], [4.783, 2.825, 12.111], [4.782, 10.362, 12.143], [1.594, 0.21, 12.329], [0.064, 2.815, 12.672], [3.125, 2.816, 12.672], [3.167, 8.493, 12.686], [0.02, 8.494, 12.686], [1.594, 7.259, 13.208], [4.782, 7.321, 13.258], [3.185, 5.618, 13.261], [0.003, 5.618, 13.262], [4.783, 4.001, 13.326], [1.594, 3.947, 13.393], [4.783, 1.721, 13.502], [3.251, 0.478, 13.753], [6.313, 0.478, 13.753], [-0.002, 7.264, 14.231], [3.189, 7.264, 14.23], [6.375, 3.989, 14.299], [3.191, 3.99, 14.298], [1.594, 0.45, 14.892], [-0.003, 9.036, 15.071], [3.192, 9.036, 15.071], [3.17, 2.21, 15.088], [0.017, 2.21, 15.09], [4.783, 0.296, 15.07], [1.594, 7.319, 15.306], [4.782, 7.306, 15.322], [3.19, 5.631, 15.386], [6.375, 5.63, 15.388], [4.783, 3.924, 15.376], [1.594, 3.938, 15.4], [1.594, 5.605, 16.636], [1.593, 2.138, 16.401], [1.594, 9.088, 16.384], [4.783, 5.613, 16.638], [4.782, 2.146, 16.446], [4.783, 9.097, 16.409], [1.596, 7.369, 17.442], [1.592, 3.846, 17.486], [1.593, 0.422, 17.261], [4.786, 7.376, 17.453], [4.781, 3.85, 17.472], [4.783, 0.434, 17.304], [0.0, 5.61, 17.516], [0.004, 2.123, 17.338], [0.007, 9.097, 17.32], [3.188, 5.611, 17.513], [3.182, 2.122, 17.335], [3.182, 9.097, 17.318], [1.596, 5.61, 18.692], [1.594, 2.09, 18.672], [1.596, 9.141, 18.62], [4.781, 5.603, 18.696], [4.779, 2.101, 18.67], [4.782, 9.147, 18.632], [0.01, 7.406, 18.954], [-0.016, 3.816, 19.016], [0.016, 0.432, 18.95], [3.191, 7.404, 18.954], [3.194, 3.812, 19.013], [3.169, 0.431, 18.948], [0.003, 5.615, 20.165], [-0.007, 2.12, 20.318], [0.006, 9.115, 20.22], [3.185, 5.611, 20.168], [3.19, 2.118, 20.326], [3.182, 9.114, 20.222], [1.604, 7.359, 20.165], [1.588, 3.854, 20.245], [1.593, 0.43, 20.302], [4.792, 7.368, 20.163], [4.772, 3.865, 20.312], [4.778, 0.414, 20.267], [0.012, 7.376, 21.052], [0.003, 3.87, 21.169], [0.001, 0.414, 21.211], [3.201, 7.373, 21.049], [3.164, 3.865, 21.186], [3.181, 0.414, 21.22]]}}], "notes_on_the_results": {"notes": ["the search could add or remove atoms at the chemical potentials given, as if from a reservoir, and the interface energy includes what that gained; had the two crystals been their only source, with pure elements left over, the same cells would give 0.74 J/m², or less if those elements reacted in turn"]}, "run_times": ["structure search with the learned potential PET-MAD (252 atoms): 1,815 s on 16 vCPUs (AMD EPYC).", "r²SCAN relaxation in our DFT code (252 atoms): 358 s on 16 vCPUs (Intel Xeon).", "r²SCAN single point in our DFT code (252 atoms): 2,385 s on 16 vCPUs (Intel Xeon)."]}